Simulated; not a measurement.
{"formula": "Ca2MnZrO6", "space_group": "P2_1/c", "property": "electronic permittivity and Born charges", "method": {"name": "HSE06 perturbation theory, with the ions held, on the structure from r²SCAN+U (U = 1.7 eV on Mn), in its magnetic order", "program": "dft", "known_error": "In our tests of HSE06 on 15 magnetic insulators, beside four in which it gave no value or didn't finish, the electronic permittivity was typically 6% from the measured one, and no crystal's mean error was much over 10%, except in two compounds of Eu, whose values were 20 and 51% too high."}, "notes": ["The indices and the reflectance, at normal incidence, hold well below the gap and above the vibrations, and the polarisability is by Clausius and Mossotti's relation. A single permittivity is a mean over directions, and the single index and the reflectance follow from the mean electronic permittivity. The principal indices are listed lowest first, and the birefringence is their spread.", "Tensors have x along a and y in the plane of a and b, and a Born tensor is that of the atom at its site's listed position, with a row for each direction of the field. An element's sites are numbered in the structure's order.", "The structure's stability wasn't tested in HSE06.", "The remaining notes are on the crystal's structure and ground state.", "In our tests on oxides, the gap in r²SCAN with a U missed measured ones by 0.5 eV on average, and was about as often too wide as too narrow.", "r²SCAN+U can choose the wrong magnetic order, or give one to a crystal that really has none."], "caution": "The crystal's structure or ground state is in some doubt; see the notes after the results.", "values": {"electronic_permittivity": 4.97, "refractive_index": 2.23, "principal_refractive_indices": [2.221, 2.225, 2.24], "birefringence": 0.019, "reflectance_below_the_gap": 0.145, "electronic_polarisability_Å3_per_formula_unit": 15.8, "electronic_permittivity_tensor": [[4.93, 0, 0.01], [0, 5.02, 0], [0.01, 0, 4.95]], "born_charges_e": [{"site": "Ca", "mean": 2.41, "tensor": [[2.44, 0.13, -0.05], [0.19, 2.41, -0.04], [0.02, -0.07, 2.39]]}, {"site": "Mn", "mean": 4.92, "tensor": [[4.85, 0.33, -0.48], [-0.27, 4.99, 0.08], [0.41, 0.15, 4.91]]}, {"site": "Zr", "mean": 6.46, "tensor": [[6.42, 0.63, 0.93], [-0.55, 6.51, -0.05], [-0.73, -0.27, 6.46]]}, {"site": "O1", "mean": -2.69, "tensor": [[-3.07, 1.45, 0.01], [1.58, -3.33, -0.1], [0.09, -0.14, -1.67]]}, {"site": "O2", "mean": -2.71, "tensor": [[-3.22, -1.56, -0.01], [-1.5, -3.24, -0.07], [0.1, -0.01, -1.67]]}, {"site": "O3", "mean": -2.7, "tensor": [[-1.79, -0.01, -0.17], [0.13, -1.58, -0.06], [-0.05, 0.02, -4.73]]}]}, "structure": {"cell": {"a": 5.425, "b": 5.532, "c": 9.414, "beta": 124.82}, "sites": [["Ca", "4e", 0.2381, 0.0454, 0.749], ["Mn", "2a", 0, 0, 0], ["Zr", "2d", 0.5, 0, 0.5], ["O", "4e", 0.1495, 0.2181, 0.4552], ["O", "4e", 0.2372, 0.6978, 0.4557], ["O", "4e", 0.3231, 0.0241, 0.2384]], "relaxed_in": "r²SCAN+U (U = 1.7 eV on Mn)", "starting_structure": "a calculated one from the Alexandria database"}, "ground_state": {"method": "r²SCAN+U", "program": "dft", "energy_above_hull_meV_per_atom": 3, "magnetic_order": "antiferromagnetic"}, "notes_on_the_results": {"notes": ["The remaining notes are on the crystal's structure and ground state.", "In rougher runs, whose k-points may differ, another magnetic order lies only 1.2 meV per Mn above the one that is given, and has a gap in r²SCAN+U that is about 0.3 eV wider."]}, "run_times": {"this_property": ["HSE06 single point (20 atoms, 24 k-points, spin-polarised): 55 s on 16 vCPUs (Intel Xeon).", "HSE06 DFPT permittivity and Born charges with their ground state (20 atoms, 24 k-points, further k-points of its own for the field's response, spin-polarised): 28 min on 32 vCPUs (Intel Xeon).", "Together these used 15 vCPU-hours."]}}